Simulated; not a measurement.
{"formula": "BiAlS2", "space_group": "P3m1", "property": "band gap", "method": {"name": "HSE06, without phonons or spin–orbit coupling, but for the values that name the coupling", "program": "dft", "known_error": "In our tests HSE06 closed several narrow gaps, of up to 0.3 eV, and an optical one of 0.75 eV. A zero can also be false where the real crystal has a lower symmetry."}, "notes": ["The calculation keeps the crystal's symmetry, so it could miss a gap that needs orbitals or charges to order, or atoms to pair."], "caution": "The crystal's structure or ground state is in some doubt; see the notes after the results.", "values": {"band_gap_eV": 0.0, "band_gap_with_spin_orbit_eV": 0.0}, "structure": {"cell": {"a": 3.493, "c": 8.048}, "sites": [["Bi", "1a", 0, 0, 0], ["Al", "1b", "1/3", "2/3", 0.4935], ["S", "1a", 0, 0, 0.3239], ["S", "1c", "2/3", "1/3", 0.6497]], "relaxed_in": "r²SCAN+rVV10", "starting_structure": "a calculated one from the Alexandria database"}, "ground_state": {"method": "r²SCAN+rVV10", "program": "dft", "energy_above_hull_meV_per_atom": 34, "band_gap_eV": 0.0, "band_gap_with_spin_orbit_eV": 0.0, "magnetic_order": "none"}, "notes_on_the_results": {"notes": ["When HSE06 is made self-consistent with spin–orbit coupling, there is still no gap.", "The remaining notes are on the crystal's structure and ground state.", "Another structure of this formula, one from Alexandria in space group R-3m, lies 29 meV per atom below the crystal."]}, "run_times": {"this_property": ["HSE06 single point with band energies (4 atoms, 243 k-points, bands at 2 k-points): 24 s on 16 vCPUs (AMD EPYC).", "r²SCAN+SOC single point with band energies (4 atoms, 400 k-points, with a search for the band edges over many further k-points): 7 s on 16 vCPUs (AMD EPYC).", "HSE06+SOC single point with band energies (4 atoms, 243 k-points, bands at 2 k-points): 1.7 min on 16 vCPUs (AMD EPYC).", "r²SCAN single point, 2 runs (4 atoms): 4 s (144 k-points) and 27 s (3,087 k-points) on 4 vCPUs (AMD EPYC).", "r²SCAN single point with band energies (4 atoms, 605 k-points, bands at 316 k-points): 17 s on 4 vCPUs (Intel Xeon).", "Together these used 39 vCPU-minutes."]}}